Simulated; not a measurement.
{"formula": "RbLi2F3", "space_group": "I4/mmm", "property": "Bader charges", "method": {"name": "r²SCAN, with Bader's analysis of the density", "program": "our DFT code", "known_error": "In our tests on over 100 crystals, our DFT code's and VASP's mean charges of an element differed by 0.01 e in the median, and by about 0.3 e at most, in perchlorates, where our DFT code's match a calculation with all the electrons."}, "notes": ["A Bader charge is not an oxidation state: in a salt it's usually smaller, and in an alloy it also counts how the atoms share the space.", "Our own script averages the atoms' charges, and gives any maximum of the density on a bond between two like atoms of a non-metal or metalloid to those atoms.", "The remaining notes are on the crystal's structure and ground state.", "The gap of a halide in r²SCAN is typically 25 to 35% too narrow, by our tests."], "structure": {"cell": {"a": 3.858, "c": 9.776}, "sites": [["Rb", "2a", 0, 0, 0], ["Li", "4e", 0, 0, 0.3077], ["F", "2b", 0, 0, 0.5], ["F", "4d", 0, 0.5, 0.25]], "relaxed_in": "r²SCAN", "starting_structure": "a calculated one from the Alexandria database"}, "values": {"mean_charges_e": {"Rb": 0.88, "Li": 0.91, "F": -0.9}, "mean_basin_volumes_Å3": {"Rb": 22.1, "Li": 3.0, "F": 14.9}}, "ground_state": {"method": "r²SCAN", "program": "our DFT code", "energy_above_hull_meV_per_atom": 17, "magnetic_order": "none"}, "run_times": {"this_property": ["Our DFT code, r²SCAN single point with Bader charges (6 atoms, 512 k-points): 6 s on 4 vCPUs (Intel Xeon)."]}}